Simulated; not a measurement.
{"fragment": "CO", "formula": "CO", "covered_by": "CO*, 6 in the cell, or 5.9 a nm²", "face": "Ru(0001)", "about": "Part of a network of reactions for the thermal atomic layer deposition of Ru on itself. The slab was cut from the crystal at rev-vdW-DF2's lattice (a = 2.711, c = 4.276 Å), and is 6.4 Å thick, with its lowest 50% of atoms held. In rev-vdW-DF2's tests of this slab with Cl, CO and an adatom, a finer k-mesh than the energies' moved an energy of adsorption by up to 0.01 eV (0.5%), a wider cell (where the site was the same) by 0.01 eV (0.6%), and more held layers by 0.07 eV (3.3%), where the percentages are of those energies' mean size.", "method": "Plane-wave PAW DFT in our DFT code. rev-vdW-DF2 made the structures and vibrations, from starts that learned potentials proposed, and r²SCAN+rVV10, optB88-vdW and RPBE are single points on those structures. optB88-vdW is close kin to rev-vdW-DF2, so their agreement shows little. RPBE has no dispersion, so it binds large fragments too weakly, to the slab and to each other. A star marks what is adsorbed. Energies are electronic, with no zero-point energy unless they say so. PET-MAD ran with D3 dispersion. The slab is Ru64, with its lowest 32 atoms held, in a cell of 1.02 nm² by 22.5 Å, with a dipole correction. Its k-mesh is 2×2 shifted for structures and 3×3 shifted for energies, which are extrapolated from a Gaussian smearing of 0.2 eV. Each energy had a search for lower electronic states. rev-vdW-DF2's also tested for a magnet, and the other methods have spin only where it found one. In a bond or a structure the slab's atoms are marked (s) and the layer's (l), and z is from the slab's highest atom under the layer alone. Atoms count as bonded within 1.22 times the sum of their covalent radii plus 0.1 Å, and hollows of different stacking aren't told apart. Wavenumbers are with the slab held still, so by the reduced mass the stretch of a bond to one of its atoms is too low, by up to about half where that atom is much the lighter. The layer is held still too, so the stretch of a heavy atom's bond to one of its light atoms can be several times too low. The layer's copies are spectators, and whatever the equation names is added to them. Every structure has that same count, which stay whole on the slab but are arranged anew, and its energy is taken against the layer alone, as its own search arranged it, which needn't be the lowest way. What is added can squeeze the spectators into the rest of a small cell, which can cost more than on a wide face at this coverage. Only a metal atom that is added, bare or in a complex, may bond to spectators, and not if one of its ligands is their like. Any other bond to one counts as another species, and so as another step. Whether such a layer would form, or last at a process's temperature, isn't tested here.", "the_layer_alone_in_rev-vdW-DF2": {"copies_by_their_bonds": {"C to 1 Ru": 6}}, "known_errors": ["Against 9 binding energies of H, O and small molecules on Ru, Rh and Ir, derived from measurements, the mean absolute error was 0.33 eV (29% of the mean size) in rev-vdW-DF2, 0.49 (43%) in r²SCAN+rVV10, 0.33 (29%) in optB88-vdW and 0.29 (25%) in RPBE. In rev-vdW-DF2, all of them were too strong. RPBE's error is mostly that of NH₃ and two alkanes, which it binds too weakly or not at all. In rev-vdW-DF2, 7 differences between them of over 0.2 eV (0.61 on average) were 25% off, and 100% had the right sign. So rev-vdW-DF2 missed our pass mark (0.2 eV and 25%, with differences under 50% off and 85% right in sign). Trends between faces are barely tested. No measured case had a halogen, a precursor or a large ligand, or was on Mo or a compound.", "That check is of clean faces. Among spectators only two values were checked, water's binding among O on Ru and CO's barrier to burning among O on Rh (with 0.44 of a layer, against the measured 0.5), and the mean absolute error was 0.18 eV (20% of the mean size) in rev-vdW-DF2, 0.33 (37%) in r²SCAN+rVV10, 0.18 (21%) in optB88-vdW and 0.27 (30%) in RPBE. These are too few for a pass.", "A lower arrangement may exist. A fragment that is no step's reactant has seldom had such a start.", "Of 161 random states and tops on covered faces, a search twice as long from another seed found one lower by over 0.1 eV for 29 (18%), by 1.12 eV at most, and only a higher one for 25. It found one for 1 of the 2 that had none.", "In 14 random cases with no spin in the narrower cells, VASP's r²SCAN+rVV10 gave the saddles' heights over their two ends within 0.008 eV of this program's on average (1.0% of their mean size), and 0.04 eV at worst."], "search": "The learned potential PET-MAD relaxed 72 starts, and then 32 changes to the lowest. Another learned potential relaxed the lowest again. DFT relaxed 5 of the proposed structures.", "reaction": "CO(g) → CO*", "its_energy_eV": {"covered": {"rev-vdW-DF2": -1.9, "r²SCAN+rVV10": -2.06, "optB88-vdW": -1.87, "RPBE": -1.38, "range": "0.68 eV, 38% of their mean size (0.19 eV without RPBE)", "signs": "agree"}, "clean": {"rev-vdW-DF2": -2.03, "r²SCAN+rVV10": -2.22, "optB88-vdW": -1.99, "RPBE": -1.65}}, "rise_from_the_clean_face_eV": {"rev-vdW-DF2": 0.12, "r²SCAN+rVV10": 0.16, "optB88-vdW": 0.12, "RPBE": 0.26, "range": "0.14 eV, 85% of their mean size (0.04 eV without RPBE)", "signs": "agree"}, "in_rev-vdW-DF2": {"bonded": "C to 1 Ru", "bonded_on_the_clean_face": "C to 1 Ru", "bonds_to_the_slab_Å": {"C1–Ru(s)": [1.89]}, "own_bonds_Å": {"C1–O2": 1.16}, "bader_charge_e": -0.21, "bader_charges_e": {"C1": 0.87, "O2": -1.08}, "work_function_eV": {"the_layer_alone": 6.17, "with_it": 6.27}, "wavenumbers_cm-1": "45 46 405 406 423 1963", "to_the_nearest_spectators_Å": ["C1–C(l) 4.34", "C1–C(l) 4.34", "C1–C(l) 4.35"], "structure_Å": "C1 0.00 0.00 1.89; O2 -0.01 0.03 3.04; Ru(s) 0.01 -0.05 0.00; C(l) 3.77 2.13 1.86; C(l) 0.00 4.34 1.86; C(l) -3.80 2.13 1.86"}, "run_times": ["a search for a fragment's layers with the learned potential PET-MAD (104 atoms): 2,716 s on 16 vCPUs (AMD EPYC).", "anneals by molecular dynamics, and relaxations with a learned potential, and not DFT (76 atoms): 101 s on one shared H100.", "relaxations with a learned potential, and not DFT, 2 runs (76 to 78 atoms): 2 to 3 s each on one shared H100.", "rev-vdW-DF2 relaxation of a slab in our DFT code, 9 runs (76 to 78 atoms): 64 to 531 s each on 16 vCPUs (AMD EPYC, Intel Xeon).", "rev-vdW-DF2 single point on a slab in our DFT code, with a search for lower electronic states, 4 runs (76 to 78 atoms): 46 to 549 s each on 16 vCPUs (AMD EPYC, Intel Xeon).", "a search for a fragment's poses with the learned potential PET-MAD (66 atoms): 100 s on 16 vCPUs (AMD EPYC).", "a search for a fragment's poses among spectators with the learned potential PET-MAD (78 atoms): 339 s on 16 vCPUs (AMD EPYC).", "r²SCAN+rVV10 single point on a slab in our DFT code, with a search for lower electronic states, 2 runs (76 to 78 atoms): 111 to 324 s each on 16 vCPUs (AMD EPYC, Intel Xeon).", "optB88-vdW single point on a slab in our DFT code, with a search for lower electronic states, 2 runs (76 to 78 atoms): 48 to 89 s each on 16 vCPUs (AMD EPYC, Intel Xeon).", "RPBE single point on a slab in our DFT code, with a search for lower electronic states, 2 runs (76 to 78 atoms): 41 to 68 s each on 16 vCPUs (AMD EPYC).", "rev-vdW-DF2 force constants of an adsorbate by finite differences in our DFT code (78 atoms): 280 s on 16 vCPUs (Intel Xeon)."]}